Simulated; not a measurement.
{"formula": "MgHf2In", "space_group": "P4/mmm", "property": "electric field gradients and quadrupole couplings", "method": {"name": "r²SCAN", "program": "dft", "known_error": "In our tests on 74 crystals, 83 quadrupole couplings of various elements lay typically 10% from the measured ones, and within 25% four times in five, though small ones can be far off."}, "notes": ["The gradients are for atoms at rest. Vzz is the tensor's principal value of largest size. A coupling is the size of eQVzz/h, for the isotope's tabulated quadrupole moment Q (Stone, IAEA, INDC(NDS)-0833, 2021).", "Spin–orbit coupling is left out, which can move the gradients at and beside Hf and In. In our tests it moved some heavy elements' by next to nothing, and Bi's in Bi₂Se₃ by over half."], "caution": "Some of these results are doubtful; see the notes after them.", "values": {"sites": {"Mg": {"Vzz_1e21_V_per_m2": -1.8, "asymmetry": 0.0, "isotope": "25Mg", "quadrupole_coupling_size_MHz": 8.65, "highest_NQR_line_MHz": 2.59}, "Hf": {"Vzz_1e21_V_per_m2": 14.8, "asymmetry": 0.26, "isotope": "177Hf", "quadrupole_coupling_size_MHz": 1203, "highest_NQR_line_MHz": 256}, "In": {"Vzz_1e21_V_per_m2": -7.27, "asymmetry": 0.0, "Vzz_axis": "along c", "isotope": "115In", "quadrupole_coupling_size_MHz": 136, "highest_NQR_line_MHz": 22.6}}}, "structure": {"cell": {"a": 4.355, "c": 4.477}, "sites": [["Mg", "1a", 0, 0, 0], ["Hf", "2e", 0, 0.5, 0.5], ["In", "1c", 0.5, 0.5, 0]], "relaxed_in": "r²SCAN", "starting_structure": "a calculated one from the Alexandria database"}, "ground_state": {"method": "r²SCAN", "program": "dft", "energy_above_hull_meV_per_atom": 64, "magnetic_order": "none"}, "notes_on_the_results": {"notes": ["By Löwdin's projections, In's p orbital along the axis of Vzz holds 0.98 electrons, and the two across it 0.97 each on average. These counts move charge from anions to cations, so they compare only between sites with like neighbours, and to about 0.03 electron. In our tests an imbalance of under 0.2 electron followed the gradient poorly.", "At Mg and Hf, a coarser mesh of k-points may change the gradient by up to a quarter, or by 0.04 × 10²¹ V/m² where it is small."]}, "run_times": {"this_property": ["r²SCAN single point with electric field gradients (4 atoms, 11,492 k-points): 15 s on 16 vCPUs (AMD EPYC).", "r²SCAN single point with electric field gradients (4 atoms, 4,394 k-points): 19 s on 4 vCPUs (AMD EPYC).", "r²SCAN single point (4 atoms, 2,420 k-points): 33 s on 4 vCPUs (AMD EPYC).", "Together these used 7.5 vCPU-minutes."]}}